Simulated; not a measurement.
{"film": "amorphous In–Ga–Zn oxide (In:Ga:Zn = 5:1:3)", "defect": "two H in an oxygen vacancy", "method": "Plane-wave PAW DFT in VASP 6.6.1, with the potentials In_d, Ga_d_GW, Zn, O and H, at 450 eV, in a periodic amorphous cell of about 72 metal atoms, made self-consistent at the one k-point (¼, ¼, ¼). Each run begins with a rough one in PBEsol, which in a charged cell gives a BRMIX warning, as it starts from neutral atoms. Every run is a single point at a structure that r²SCAN relaxed in our DFT code, in a cell that a learned potential had quenched. A defect's structure is a minimum from a search about one site. It needn't be the lowest there, nor its charge the stable one. The cell has one defect for about 100 O, and a uniform background cancels any charge. Its O are matched to the perfect film's by the least movement, which also names any vacant site, and a distance from the defect is from the nearest of that site and its H. r²SCAN and LAK are meta-GGAs, and HSE06 is a screened hybrid. A quadrupole coupling, as NMR sees it, is C_Q = eQV_zz/h, where V_zz is the largest principal value in size of the electric field gradient at the nucleus, with the atoms at rest and no spin. η is that tensor's asymmetry, from 0 to 1, and near 1 the sign of C_Q means little. Q is 2.85783 for ²H, −25.58 for ¹⁷O, 772 for ¹¹⁵In, 107 for ⁷¹Ga and 122 for ⁶⁷Zn, in mb (Pyykkö, Mol. Phys. 116, 1328, 2018), the last good to 8%. The cores are frozen, so their polarisation is left out. The atoms described are any H, any hydroxyl's O, the nearest metal to any H on metal and, where electrons are trapped, the nearby metal or pair of metals whose spheres gain most s electrons in r²SCAN. Beside an H, those must also match the metals that hold the electrons in our DFT code. If that leaves no O or no metal, the most changed one is added, which is that within 4 Å whose 1s level the defect moves most, up or down. In, Ga and Zn count as bonded to O within 2.65, 2.35 and 2.5 Å, and to H within 2.45, 2.2 and 2.25, and H to O within 1.3.", "film's_making": "The film is modelled by 6 cubic, periodic and stoichiometric cells of 168 atoms, with no surface and no hydrogen of their own. A learned potential cooled each from a melt, at 10 K/ps from 1,900 to 700 K, at no pressure. 2 more of this film's cells were dropped for beginning to crystallise. r²SCAN relaxed the cells to zero pressure, though a cube keeps a shear stress of about 1 GPa, and aged them: it put a vacancy (neutral, and +2) or a proton at each O, or a hydride beside each metal atom, relaxed, undid that and relaxed again, and kept any form that was over 0.04 eV lower with no O–O or metal–metal bond. A wider search can still find lower ones. A sputtered or ALD film isn't made so, and its structure may differ.", "known_errors": "Against PySCF's r²SCAN with all electrons in 11 small molecules, the gradients at In, Ga and Zn were on average 10 to 12% too small with the usual potentials, and 2 to 4% with semicore ones, which free the next s and p shells. With either they were about 4% too small at O, and 3% too large at H. In four cells of amorphous InGaZnO₄, semicore potentials raised In's by 10%, Ga's by 9% and Zn's by 4%. No value here is corrected for that. In five defects' cells with the usual potentials, a cutoff of 600 eV or four k-points moved an element's in r²SCAN by under 1% on average. No larger cell was tried, and no second code has repeated a film.", "lab_check": "Against seven measured couplings of Zn, Ga and O in crystalline oxides and hydroxides, r²SCAN's median miss was 20%, which misses our bar of 15%, LAK's 20% and HSE06's 18%. r²SCAN's were 20 to 26% too small at three Ga, 43% at the one Zn, and up to 17% too large at three O. With semicore potentials, which we tried afterwards, its median miss was 18%. We found none at In or H, or in a film.", "series": "Quadrupole couplings: pairs of H in oxygen vacancies in amorphous In–Ga–Zn oxide (In:Ga:Zn = 5:1:3)", "cell": {"name": "cell 2, site 94", "atoms_with_no_defect": "In40 Ga8 Zn24 O96", "side_Å": 12.97, "film's_density_g/cm³": 6.31}, "charge": "0", "hydrogen_is": "two H on metals", "metals_about_the_vacant_site_in_the_perfect_film": "In3Zn", "atoms_within_4_Å_of_the_defect_or_described_below,_by_their_numbers_in_this_cell,_xyz_in_Å": "the vacant site: -0.57 0.01 0.65; H 167: 0.00 0.00 0.00; H 168: 0.34 2.58 1.78; Zn 71: 1.42 3.95 1.73; In 4: 0.32 -1.73 0.36; In 9: -1.41 2.59 1.07; In 6: -0.68 1.37 -1.83; In 33: -3.02 -0.38 0.69; O 77: -2.30 1.02 2.17; O 165: -2.42 1.30 -0.50; Zn 62: -1.26 -0.49 3.04; O 164: -0.02 3.12 -0.72; O 76: -1.55 3.80 3.09; O 96: -2.06 -2.12 -0.07; O 82: 2.10 3.71 3.51; O 87: 0.09 -1.83 2.58; In 36: 1.53 1.94 4.42; O 113: 2.79 0.97 -0.35; O 122: 2.95 3.46 0.63; O 81: 2.39 0.65 3.00; O 102: 0.16 -2.50 -1.80; O 160: -1.51 -0.39 -2.69; O 136: 2.50 -1.74 0.81; Zn 54: -1.57 2.19 4.28; O 90: -0.33 0.66 4.25; O 104: 0.85 5.64 0.87; O 140: 1.21 1.48 -2.71; O 155: -2.87 -1.57 2.61; In 29: 3.61 1.49 1.51; O 118: -2.46 4.29 0.36; In 35: -0.79 5.17 -0.44; Zn 56: -0.46 4.80 4.51; O 151: -0.12 3.07 5.33; In 38: 2.24 2.78 -1.35; O 148: 0.49 -3.80 0.55; In 8: 2.07 -1.38 3.15; Zn 52: -2.66 -3.24 1.56", "about_this_form": ["The film doesn't go back once this defect is undone, so its changes include a lasting rearrangement."], "nuclei": [{"nucleus": "²H of atom 167", "is": "an H on metal", "neighbours_(and_how_many_O_each_metal_has)": "In at 1.79 Å (5 O), In at 2.38 Å (5 O); nearest O at 2.79 and 2.96 Å", "C_Q_MHz": {"r²SCAN": 0.055, "LAK": 0.057, "HSE06": 0.056}, "η": {"r²SCAN": 0.12, "LAK": 0.12, "HSE06": 0.13}}, {"nucleus": "²H of atom 168", "is": "an H on metal", "neighbours_(and_how_many_O_each_metal_has)": "Zn at 1.74 Å (3 O), In at 1.89 Å (5 O); nearest O at 2.59 and 2.61 Å", "C_Q_MHz": {"r²SCAN": 0.05, "LAK": 0.052, "HSE06": 0.052}, "η": {"r²SCAN": 0.42, "LAK": 0.41, "HSE06": 0.42}}, {"nucleus": "¹⁷O of atom 77", "is": "the most changed O within 4 Å", "neighbours_(and_how_many_O_each_metal_has)": "Zn at 2.04 Å (4 O), Zn at 2.05 Å (4 O), In at 2.11 Å (5 O), In at 2.16 Å (5 O)", "from_the_defect_Å": 2.51, "in_the_perfect_film": "Zn at 1.96 Å (4 O), In at 2.09 Å (5 O), In at 2.23 Å (6 O), Zn at 2.24 Å (5 O), Zn at 2.37 Å (5 O)", "moved_from_there_Å": 0.53, "in_the_perfect_film_in_r²SCAN": {"C_Q_MHz": 1.33, "η": 0.82}, "C_Q_MHz": {"r²SCAN": 1.94, "LAK": 1.92, "HSE06": 1.94}, "η": {"r²SCAN": 0.31, "LAK": 0.23, "HSE06": 0.47}}, {"nucleus": "¹¹⁵In of atom 4", "is": "the nearest metal to an H on metal", "neighbours": "O at 2.09, 2.22, 2.24, 2.30 and 2.45 Å; H at 1.79 Å; nearest metal In at 3.11 Å", "from_the_defect_Å": 1.79, "in_the_perfect_film": "O at 2.07, 2.10, 2.17, 2.22, 2.23 and 2.61 Å; nearest metal Zn at 3.06 Å", "moved_from_there_Å": 0.12, "in_the_perfect_film_in_r²SCAN": {"C_Q_MHz": -280, "η": 0.52}, "C_Q_MHz": {"r²SCAN": -383, "LAK": -379, "HSE06": -399}, "η": {"r²SCAN": 0.28, "LAK": 0.28, "HSE06": 0.29}}, {"nucleus": "⁶⁷Zn of atom 71", "is": "the nearest metal to an H on metal", "neighbours": "O at 1.92, 1.95 and 1.98 Å; H at 1.74 Å; nearest metal In at 3.21 Å", "from_the_defect_Å": 1.74, "in_the_perfect_film": "O at 1.87, 1.95, 2.00 and 2.08 Å; nearest metal In at 3.01 Å", "moved_from_there_Å": 0.44, "in_the_perfect_film_in_r²SCAN": {"C_Q_MHz": -22.6, "η": 0.82}, "C_Q_MHz": {"r²SCAN": -15.1, "LAK": -15.1, "HSE06": -15.4}, "η": {"r²SCAN": 0.9, "LAK": 0.86, "HSE06": 0.85}}], "other_atoms_within_4_Å": {"columns": "the atom (and its neighbours), its distance from the defect in Å, C_Q in MHz in the perfect film in r²SCAN, the same here in r²SCAN, LAK and HSE06, and η here in r²SCAN", "rows": ["In 9 (5 O and 1 H, was 5 O) 1.89 -216 189 190 196 0.38", "In 6 (5 O and 1 H, was 6 O) 2.38 207 260 259 277 0.48", "In 33 (5 O, was 6 O) 2.48 -126 -108 -106 -114 0.63", "O 165 (In3Zn) 2.53 0.78 2.82 2.71 2.90 0.59", "Zn 62 (4 O, was 5 O) 2.54 20.5 42.1 42.9 42.2 0.24", "O 164 (In4, was In3Zn) 2.59 -2.67 3.88 3.63 4.13 0.56", "O 76 (InZn3) 2.61 -1.60 -2.67 -2.57 -2.74 0.63", "O 96 (In2Zn2, was In3Zn2) 2.70 3.51 2.55 2.41 2.68 0.92", "O 82 (In2Zn, was InZn2) 2.71 2.62 4.53 4.28 4.75 0.22", "O 87 (In3Zn) 2.75 2.78 3.04 2.91 3.18 0.17", "In 36 (5 O, was 6 O) 2.96 124 311 308 326 0.55", "O 113 (In3) 2.97 4.09 4.61 4.22 4.86 0.41", "O 122 (In3Zn) 2.98 2.04 1.81 1.73 1.89 0.82", "O 81 (In3) 3.07 6.34 6.02 5.53 6.33 0.44", "O 102 (In3Zn) 3.09 -1.43 1.11 0.98 1.16 0.58", "O 160 (In2Zn2) 3.11 2.52 2.74 2.60 2.87 0.09", "O 136 (In4) 3.15 2.86 3.51 3.37 3.67 0.61", "Zn 54 (4 O, was 5 O) 3.17 16.1 26.0 26.4 26.4 0.29", "O 90 (In2Zn2) 3.20 2.04 2.44 2.30 2.57 0.33", "O 104 (In3Zn) 3.24 2.20 1.36 1.32 1.37 0.72", "O 140 (In3) 3.32 6.46 6.03 5.52 6.33 0.40", "O 155 (InZn3) 3.41 3.47 3.00 2.82 3.14 0.38", "In 29 (5 O) 3.46 -177 -177 -175 -188 0.35", "O 118 (In3Zn, was In3) 3.58 4.28 3.71 3.39 4.01 0.93", "In 35 (5 O) 3.59 -177 -74 -73 -77 0.79", "Zn 56 (4 O, was 5 O) 3.61 -12.1 32.4 33.1 32.6 0.51", "O 151 (InGaZn2) 3.62 -2.49 2.30 2.22 2.38 0.77", "In 38 (6 O) 3.67 -139 -106 -103 -111 0.77", "O 148 (In3) 3.87 3.62 3.93 3.63 4.15 0.76", "In 8 (5 O) 3.89 279 237 234 250 0.21", "Zn 52 (4 O) 3.97 20.0 18.6 19.0 18.8 0.12"]}, "run_times": ["r²SCAN ground state, with core levels and field gradients, in VASP, 2 runs (168 to 169 atoms): 593 to 828 s each on 16 vCPUs (AMD EPYC, Intel Xeon).", "LAK ground state, with core levels and field gradients, in VASP (169 atoms): 825 s on 16 vCPUs (AMD EPYC).", "HSE06 ground state, with core levels and field gradients, in VASP (169 atoms): 2,934 s on 16 vCPUs (AMD EPYC)."]}